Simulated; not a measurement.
{"capacitor": "A film of tetragonal (P4₂/nmc) HfO₂ (100), 8 cation planes thick, at the polar bulk's lattice, between O-ended IrO₂(100) electrodes", "model": "It's a periodic stack at 0 K, which starts as one domain with abrupt, coherent interfaces, though the search may move their outermost anions. One slab of the electrode joins the film's top to the next image's bottom, which shorts the capacitor. The cell's area is 78.5 Å², each plane has 6 of the film's cations, and the electrodes are strained onto it. Below, the bulk is a crystal that is held at the film's lattice in the plane, and relaxed across it. Unless a change is named, the film starts stoichiometric, with each face ending in half of a plane of O, one for each outermost cation. The face's indices are those of the fluorite's cube, and the fourfold axis lies in the plane, along the polar bulk's long axis. Polarisation is counted from the cubic fluorite's, with every O kept between its two planes of cations.", "method": "Plane-wave PAW DFT in VASP 6.6.1 at 520 eV, with 2 irreducible k-points, Gaussian smearing of 0.15 eV and no spin. For each face the learned potential PET-MAD proposed structures, from a basin-hopping search of the registry and the outermost atoms' places, at one orientation of the electrode. Where it found several low ones, they were ranked by three DFT steps each, in a film of 6 cation planes whose middle was held as in the bulk. The whole stack's atoms and its third cell vector were then relaxed in r²SCAN+rVV10, with PET-MAD proposing the steps. Every other method is a single point on that structure. A barrier is the distance from the Fermi level to the film's band edge, extrapolated to its outermost cations along the straight line of the electrostatic potential at its middle's atoms, whose slope is the field. In a polar (001) fluorite that line is fitted with a tail from each face, which falls to 31% a plane, so its field is the one that the middle would have without the faces' distortions. r²SCAN+rVV10's edges are those of a crystal that repeats the film's middle, on a Γ-centred mesh and without spin–orbit coupling. Each other method's edges are those, moved by its difference from r²SCAN+rVV10 in the bulk. r²SCAN+rVV10, PBEsol, LDA and RPBE, whose gaps are too small, are each self-consistent in the whole stack. The values with HSE06's edges keep r²SCAN+rVV10's potential and Fermi level in the stack. The polarisation is the Berry phase of the crystal that repeats the middle, and the displacement field adds the electrons' response to the film's field, by PBEsol's optical permittivity. A layer's offset is null where it lacks a fifth or more of the bulk's anions. A contact is a pair within 1.2 times the sum of its covalent radii, and isn't a bond where anions lie between two metals.", "known_errors": "These ideal interfaces miss our marks against measured ones, which are rough, oxidised and full of defects. Our 52 barriers with HSE06's edges are a mean of 0.6 eV (28%) off, counting three that we couldn't calculate as wholly wrong, and their changes between electrodes 0.47 eV (94%), with 71% of signs right. In GaN the Fermi level always came out too near the valence band, by up to 1.2 eV. In our own tests, HSE06 in the whole stack differed from its edges alone by a mean of 0.15 eV, and by up to 0.7 (25%). An electrode twice as thick moved two stacks' barriers by up to 0.07 eV (3%), and Quantum ESPRESSO matched VASP's PBEsol barriers to a mean of 0.01 eV (under 1%). These energies have no measured values to be checked against. Faces of nearly the same energy can have very different barriers, and the search can miss a lower one. Between HfO₂, Hf₀.₅Zr₀.₅O₂ and ZrO₂ on one electrode, beyond the usual shift between those films, 30% of the barriers differed by over 0.25 eV (14% of their mean), and the worst by 2.5 eV, which can reverse the change on switching. So such a difference may come from the face that was found, and not from the film or electrode.", "numerical_checks": "The relaxation took 7 DFT points, and left a largest force of 0.043 eV/Å. A single point with spin, repeated with a tighter tolerance as it hadn't settled, ended with moments of up to 0.28 µB, on Ir, and an energy 0.041 eV a cell lower.", "doubts": ["The electrode is strained by up to 5.1%.", "Some of these results are doubtful; see the notes after them."], "the_film's_bulk": {"lattice": "held at the film's in the plane", "atoms_in_its_cell": 12, "that_cell's_r²SCAN+rVV10_edges_A": [5.221, 5.012, 5.038], "angles_deg": [90.0, 90.0, 90.0], "gaps_eV": {"r²SCAN+rVV10": 5.2, "PBEsol": 4.57, "LDA": 4.48, "RPBE": 4.8, "TASK": 6.04, "HSE06": 6.28}, "the_polar_phase's_r²SCAN+rVV10_polarisation_across_the_film_uC_per_cm2": 54.8, "its_PBEsol_optical_permittivity": 5.0}, "the_electrodes": {"crystal": "rutile IrO₂", "face": "O-ended IrO₂(100)", "r²SCAN+rVV10_bulk_a_b_c_A": [4.493, 4.493, 3.176], "principal_strains_to_fit_the_film_percent": [-3.4, -5.1], "atomic_planes": 15, "atoms_in_its_first_plane": {"O": 6}}, "against_the_polar_film": {"about": "Both capacitors have the same atoms and the polar bulk's lattice in the plane, and each has its own lowest interfaces.", "this_film": "Its middle is no longer one crystal: its layers differ, or its cells side by side do, as in domains. So no barrier or polarisation is given.", "the_polar_film": "It stays polar, with 64% of the bulk's polarisation across its middle, though at a face it became distorted.", "energy_over_the_polar_capacitor_meV_per_formula_unit": {"r²SCAN+rVV10": -4.0, "PBEsol": -7.0, "LDA": -11.0, "RPBE": 3.0, "the_methods_agree_in_sign": "no", "PBEsol_on_a_finer_k-mesh": -6.0, "r²SCAN+rVV10_with_spin": -2.0}, "the_same_for_the_bulk_crystals_in_that_plane_meV_per_formula_unit": {"r²SCAN+rVV10": 90.0, "PBEsol": 83.0, "LDA": 81.0, "RPBE": 84.0}}, "the_film": {"outcome": "Its middle is no longer one crystal: its layers differ, or its cells side by side do, as in domains. So no barrier or polarisation is given.", "between_the_outermost_cation_planes_A": 17.61, "r²SCAN+rVV10_cation_planes_from_the_bottom": {"height_A": [0.0, 2.47, 5.03, 7.55, 10.06, 12.58, 15.14, 17.61], "cations'_offset_above_their_layer's_anions_A": [null, -0.02, 0.01, 0.0, 0.0, -0.01, 0.02, null], "that_offset_in_the_bulk_A": [0.0, 0.0, 0.0, 0.0, 0.0, 0.0, 0.0, 0.0], "states_at_the_Fermi_level_per_eV_and_cation": [0.046, 0.003, 0.00027, 2.5e-05, 2.5e-05, 0.00027, 0.003, 0.046], "cations'_mean_Bader_charge_e": [2.63, 2.65, 2.66, 2.66, 2.66, 2.66, 2.65, 2.63]}, "r²SCAN+rVV10_interfaces": {"bottom": {"outermost_cations_to_the_electrode's_first_plane_A": 1.66, "that_plane's_buckling_A": 0.39, "outermost_non-metals'_heights_beyond_those_cations_A": {"O": [0.93, 0.98, 1.04, 1.08, 1.1, 1.13]}, "contacts_from_the_film_to_the_electrode": [{"pair": "O–Ir", "per_nm2": 7.6, "shortest_and_mean_A": [1.95, 1.99]}, {"pair": "Hf–O", "per_nm2": 10.2, "shortest_and_mean_A": [2.04, 2.26]}, {"pair": "Hf–Ir", "per_nm2": 15.3, "shortest_and_mean_A": [2.78, 3.39]}], "the_film_is_reconstructed_here": "Its atoms under the outermost cations lie up to 0.6 Å from the bulk's sites.", "Bader_charge_of_the_electrode's_nearer_half_e_per_nm2": -1.29, "outermost_non-metals'_mean_Bader_charges_e": {"O": -1.13}, "search": "PET-MAD relaxed 192 structures, and DFT tried 4. In J/m² over the chosen one they had 0.02, 0.01, 0.00, 0.27 in r²SCAN+rVV10, roughly, and -0.01, -0.01, 0.00, 0.19 on PET-MAD."}, "top": {"outermost_cations_to_the_electrode's_first_plane_A": 1.66, "that_plane's_buckling_A": 0.39, "outermost_non-metals'_heights_beyond_those_cations_A": {"O": [0.93, 0.98, 1.04, 1.08, 1.1, 1.13]}, "contacts_from_the_film_to_the_electrode": [{"pair": "O–Ir", "per_nm2": 7.6, "shortest_and_mean_A": [1.95, 1.99]}, {"pair": "Hf–O", "per_nm2": 10.2, "shortest_and_mean_A": [2.04, 2.26]}, {"pair": "Hf–Ir", "per_nm2": 15.3, "shortest_and_mean_A": [2.79, 3.39]}], "the_film_is_reconstructed_here": "Its atoms under the outermost cations lie up to 0.6 Å from the bulk's sites.", "Bader_charge_of_the_electrode's_nearer_half_e_per_nm2": -1.29, "outermost_non-metals'_mean_Bader_charges_e": {"O": -1.13}, "search": "PET-MAD relaxed 192 structures, and DFT tried 4. In J/m² over the chosen one they had 0.01, 0.00, 0.02, 0.26 in r²SCAN+rVV10, roughly, and -0.01, 0.00, 0.00, 0.18 on PET-MAD."}}, "r²SCAN+rVV10_structure": {"formula": "O156Hf48Ir30", "cell_A": [[5.221, 0.0, 0.0], [0.0, 15.035, 0.0], [-1.701, 4.321, 32.386]], "only_these_atoms_are_printed": "those from 0.7 Å inside the outermost cations' planes to 3.7 Å outside", "atoms_x_y_z_A": "O 2.11 9.67 -3.60; O 0.42 12.17 -3.57; O 3.76 7.15 -3.49; O 2.02 2.09 -3.45; O 3.88 14.67 -3.45; O 0.24 4.63 -3.40; Ir 0.50 10.38 -2.78; Ir 4.10 12.90 -2.63; Ir 2.19 7.96 -2.62; Ir 2.25 0.32 -2.59; Ir 0.41 2.83 -2.58; Ir 3.84 5.42 -2.54; O 4.10 11.09 -1.82; O 0.55 8.67 -1.78; O 0.60 1.02 -1.71; O 2.49 13.56 -1.69; O 2.20 6.21 -1.54; O 4.10 3.68 -1.43; O 3.26 8.79 -1.13; O 1.32 10.91 -1.10; O 5.22 13.42 -1.08; O 1.45 3.53 -1.04; O 3.30 0.94 -0.98; O 4.62 6.31 -0.93; Hf 4.82 10.01 -0.18; Hf 1.99 12.43 -0.06; Hf 4.97 0.09 -0.04; Hf 0.32 4.83 0.00; Hf 2.87 2.61 0.10; Hf 2.89 7.33 0.17; Hf 5.02 12.75 17.44; Hf 5.03 2.44 17.50; Hf 2.36 0.21 17.61; Hf 2.93 4.96 17.65; Hf 0.69 7.65 17.67; Hf 3.07 10.09 17.78; O 3.29 13.77 18.54; O 4.60 4.11 18.58; O 1.23 1.52 18.65; O 2.68 6.66 18.69; O 1.35 9.18 18.70; O 4.64 11.30 18.73; O 3.80 1.37 19.04; O 0.48 13.88 19.15; O 0.19 6.52 19.29; O 2.08 4.03 19.32; O 2.13 11.42 19.39; O 3.80 9.00 19.43; Ir 4.06 14.67 20.15; Ir 2.27 2.22 20.19; Ir 0.42 4.73 20.20; Ir 0.48 12.13 20.23; Ir 3.80 7.19 20.24; Ir 2.18 9.71 20.39; O 2.44 0.42 21.01; O 0.66 2.96 21.06; O 4.02 5.42 21.06; O 4.14 12.93 21.09; O 2.26 7.92 21.18; O 0.56 10.42 21.21"}}, "notes_on_the_results": {"doubts": ["In this stack, the film didn't keep its starting state throughout. Its middle is no longer one crystal: its layers differ, or its cells side by side do, as in domains. So no barrier or polarisation is given."]}, "run_times": ["r²SCAN+rVV10 relaxation of the film's bulk crystal in VASP, 2 runs (12 atoms): 265 to 678 s each on 32 vCPUs (AMD EPYC).", "r²SCAN+rVV10, PBEsol, LDA, RPBE, TASK band edges of the film's bulk crystal in VASP, 2 runs (12 atoms): 100 to 105 s each on 32 vCPUs (AMD EPYC).", "HSE06 band edges of the film's bulk crystal in VASP, 2 runs (12 atoms): 1,671 to 2,167 s each on 32 vCPUs (AMD EPYC).", "r²SCAN+rVV10 Berry phases and PBEsol optical permittivity of the film's bulk crystal in VASP (12 atoms): 1,045 s on 32 vCPUs (AMD EPYC).", "r²SCAN+rVV10 relaxation of an electrode's bulk crystal in VASP (6 atoms): 997 s on 16 vCPUs (AMD EPYC).", "search for an interface's structure with the learned potential PET-MAD, 4 runs (162 atoms): 914 to 1,058 s each on 32 vCPUs (AMD EPYC, Intel Xeon).", "first relaxation of a capacitor with the learned potential PET-MAD, 16 runs (198 to 234 atoms): 18 to 47 s each on 8 vCPUs (AMD EPYC, Intel Xeon).", "r²SCAN+rVV10 relaxation of a capacitor in VASP, with steps from PET-MAD, 17 runs (198 to 234 atoms): 1,689 to 7,879 s each on 32 vCPUs (AMD EPYC, Intel Xeon).", "r²SCAN+rVV10 single point of a capacitor in VASP, with Bader charges by critic2, 2 runs (234 atoms): 1,948 to 2,223 s each on 32 vCPUs (AMD EPYC).", "PBEsol, LDA, RPBE single points of a capacitor in VASP, 2 runs (234 atoms): 1,783 to 2,815 s each on 32 vCPUs (AMD EPYC, Intel Xeon).", "PBEsol single point of a capacitor in VASP, 2 runs (234 atoms): 1,824 to 2,216 s each on 32 vCPUs (AMD EPYC).", "r²SCAN+rVV10 single point of a capacitor with spin in VASP, 2 runs (234 atoms): 3,415 to 5,576 s each on 32 vCPUs (AMD EPYC, Intel Xeon).", "tighter r²SCAN+rVV10 single point of a capacitor with spin in VASP (234 atoms): 7,013 s on 32 vCPUs (AMD EPYC).", "TASK single point of a capacitor in VASP, 2 runs (234 atoms): 1,941 to 2,048 s each on 32 vCPUs (AMD EPYC).", "r²SCAN+rVV10 band edges and Berry phase of a crystal that repeats the film's middle in VASP, 2 runs (12 atoms): 105 to 126 s each on 32 vCPUs (AMD EPYC)."]}